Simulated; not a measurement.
{"fragment": "SiH4", "formula": "SiH4", "covered_by": "I*, 9 in the cell, or 6.6 a nm²", "face": "C54-TiSi₂(111)", "about": "Part of a network of reactions for the thermal atomic layer deposition of TiSi2 on itself. The slab was cut from the crystal at rev-vdW-DF2's lattice (a = 4.805, b = 8.267, c = 8.541 Å), and is 6.9 Å thick, with its lowest 42% of atoms held and Si outermost. In rev-vdW-DF2 it had the lowest surface energy of 26 endings of 9 low-index faces that aren't polar, each in its smallest cell, at chemical potentials midway between those of the film's equilibria with its two neighbouring solids. In rev-vdW-DF2's tests of this slab with Cl, CO and an adatom, a finer k-mesh than the energies' moved an energy of adsorption by up to 0.01 eV (1.1%), a wider cell (where the site was the same) by 0.006 eV (0.5%), and more held layers by 0.04 eV (3.5%), where the percentages are of those energies' mean size. The film is taken to be this form of the crystal, though it may grow in another, or be amorphous.", "method": "Plane-wave PAW DFT in our DFT code. rev-vdW-DF2 made the structures and vibrations, from starts that learned potentials proposed, and r²SCAN+rVV10, optB88-vdW and RPBE are single points on those structures. optB88-vdW is close kin to rev-vdW-DF2, so their agreement shows little. RPBE has no dispersion, so it binds large fragments too weakly, to the slab and to each other. A star marks what is adsorbed. Energies are electronic, with no zero-point energy unless they say so. PET-MAD ran with D3 dispersion. The slab is Ti24Si48, with its lowest 30 atoms held, in a cell of 1.36 nm² by 27.5 Å, with a dipole correction. Its k-mesh is 2×2 shifted for structures and 3×3 for energies, which are extrapolated from a Gaussian smearing of 0.2 eV. Each energy had a search for lower electronic states. rev-vdW-DF2's also tested for a magnet, and the other methods have spin only where it found one. In a bond or a structure the slab's atoms are marked (s) and the layer's (l), and z is from the slab's highest atom under the layer alone. Atoms count as bonded within 1.22 times the sum of their covalent radii plus 0.1 Å, and hollows of different stacking aren't told apart. Wavenumbers are with the slab held still, so by the reduced mass the stretch of a bond to one of its atoms is too low, by up to about half where that atom is much the lighter. The layer is held still too, so the stretch of a heavy atom's bond to one of its light atoms can be several times too low. The layer's copies are spectators, and whatever the equation names is added to them. Every structure has that same count, which stay whole on the slab but are arranged anew, and its energy is taken against the layer alone, as its own search arranged it, which needn't be the lowest way. What is added can squeeze the spectators into the rest of a small cell, which can cost more than on a wide face at this coverage. Only a metal atom that is added, bare or in a complex, may bond to spectators, and not if one of its ligands is their like. Any other bond to one counts as another species, and so as another step. Whether such a layer would form, or last at a process's temperature, isn't tested here.", "the_layer_alone_in_rev-vdW-DF2": {"copies_by_their_bonds": {"I to 1 Si and 1 Ti": 6, "I to 1 Si": 2, "I to 1 Si and 2 Ti": 1}, "it_rebuilds_the_face": "It moves atoms of the slab by up to about 1.2 Å."}, "known_errors": ["Against 9 binding energies of H, O and small molecules on Ru, Rh and Ir, derived from measurements, the mean absolute error was 0.33 eV (29% of the mean size) in rev-vdW-DF2, 0.49 (43%) in r²SCAN+rVV10, 0.33 (29%) in optB88-vdW and 0.29 (25%) in RPBE. In rev-vdW-DF2, all of them were too strong. RPBE's error is mostly that of NH₃ and two alkanes, which it binds too weakly or not at all. In rev-vdW-DF2, 7 differences between them of over 0.2 eV (0.61 on average) were 25% off, and 100% had the right sign. So rev-vdW-DF2 missed our pass mark (0.2 eV and 25%, with differences under 50% off and 85% right in sign). Trends between faces are barely tested. No measured case had a halogen, a precursor or a large ligand, or was on Mo or a compound.", "That check is of clean faces. Among spectators only two values were checked, water's binding among O on Ru and CO's barrier to burning among O on Rh (with 0.44 of a layer, against the measured 0.5), and the mean absolute error was 0.18 eV (20% of the mean size) in rev-vdW-DF2, 0.33 (37%) in r²SCAN+rVV10, 0.18 (21%) in optB88-vdW and 0.27 (30%) in RPBE. These are too few for a pass.", "A lower arrangement may exist. A fragment that is no step's reactant has seldom had such a start.", "Of 161 random states and tops on covered faces, a search twice as long from another seed found one lower by over 0.1 eV for 29 (18%), by 1.12 eV at most, and only a higher one for 25. It found one for 1 of the 2 that had none.", "In 14 random cases with no spin in the narrower cells, VASP's r²SCAN+rVV10 gave the saddles' heights over their two ends within 0.008 eV of this program's on average (1.0% of their mean size), and 0.04 eV at worst."], "search": "The learned potential PET-MAD relaxed 112 starts, and then 96 changes to the lowest. The starts brought the free molecule down onto the layer or into a hole in it, or took its poses from the clean face, so a lower form may lie behind a barrier. One more had DFT's state on the clean face, held while the spectators settled. Some were set aside, as two spectators came within bonding distance (9 starts); a spectator rose out of contact with the slab (6 starts); one of the slab's atoms left its site (4 starts); it bonded to a spectator (2 starts). Another learned potential relaxed the lowest again. DFT relaxed 6 of the proposed structures.", "reaction": "SiH4(g) → SiH4*", "its_energy_eV": {"covered": {"rev-vdW-DF2": -0.2, "r²SCAN+rVV10": -0.2, "optB88-vdW": -0.27, "RPBE": 0.12, "range": "0.39 eV, 197% of their mean size (0.07 eV without RPBE)", "signs": "differ, but only by RPBE's"}, "clean": {"rev-vdW-DF2": -0.2, "r²SCAN+rVV10": -0.19, "optB88-vdW": -0.25, "RPBE": 0.1}}, "rise_from_the_clean_face_eV": {"rev-vdW-DF2": 0.0, "r²SCAN+rVV10": -0.01, "optB88-vdW": -0.02, "RPBE": 0.02, "range": "0.04 eV, of values near zero (0.02 eV without RPBE)", "signs": "too near zero to tell"}, "in_rev-vdW-DF2": {"bonded": "it lies clear of the slab", "bonded_on_the_clean_face": "no bond to the slab", "bonds_to_the_slab_Å": "none, and the nearest contact is 4.63 Å", "own_bonds_Å": {"Si1–H2": 1.49, "Si1–H3": 1.49, "Si1–H4": 1.49, "Si1–H5": 1.49}, "bader_charge_e": -0.01, "bader_charges_e": {"Si1": 2.62, "H2": -0.65, "H3": -0.66, "H4": -0.66, "H5": -0.66}, "work_function_eV": {"the_layer_alone": 4.91, "with_it": 4.89}, "wavenumbers_cm-1": "37 47 59 82 91 111 876 881 883 943 945 2162 2167 2177 2181", "to_the_nearest_spectators_Å": ["H4–I(l) 3.50", "H5–I(l) 3.68", "Si1–I(l) 3.98"], "structure_Å": "Si1 0.00 0.00 4.60; H2 -0.29 -0.07 6.06; H3 1.46 0.21 4.39; H4 -0.76 1.13 4.00; H5 -0.42 -1.27 3.95; I(l) -0.79 3.65 1.56; I(l) -1.19 -3.98 1.57; I(l) 0.81 0.19 0.71"}, "doubts": ["Some of these results are doubtful; see the notes after them."], "notes_on_the_results": {"doubts": ["SiH4*, with the layer, moves an atom of the slab by about 1.2 Å, so it doesn't simply lie on the face as that was cut.", "In rev-vdW-DF2 1 of 6 starts of SiH4* didn't stay as they were. The lowest of those bonded to a spectator, or changed or pushed off one, 0.79 eV above the given state.", "SiH4* on the clean face has a pose 0.14 eV lower in rev-vdW-DF2 that counts as broken, though its Si–H distance is only 1.97 Å, so its energy depends on where a bond is taken to end.", "In rev-vdW-DF2 4 of 6 starts of SiH4* on the clean face didn't stay as they were. The lowest of those became SiH3* + H*, 0.14 eV below the given state, which may be short-lived."]}, "run_times": ["a search for a fragment's layers with the learned potential PET-MAD (90 atoms): 1,979 s on 16 vCPUs (AMD EPYC).", "anneals by molecular dynamics, and relaxations with a learned potential, and not DFT (81 atoms): 85 s on one shared H100.", "relaxations with a learned potential, and not DFT, 2 runs (81 to 86 atoms): 1 to 3 s each on one shared H100.", "rev-vdW-DF2 relaxation of a slab in our DFT code, 10 runs (81 to 86 atoms): 67 to 571 s each on 16 vCPUs (AMD EPYC).", "rev-vdW-DF2 single point on a slab in our DFT code, with a search for lower electronic states, 4 runs (81 to 86 atoms): 25 to 350 s each on 16 vCPUs (AMD EPYC).", "a search for a fragment's poses with the learned potential PET-MAD (77 atoms): 201 s on 16 vCPUs (AMD EPYC).", "a search for a fragment's poses among spectators with the learned potential PET-MAD (86 atoms): 874 s on 16 vCPUs (AMD EPYC).", "a search for spectators' places around a held fragment with the learned potential PET-MAD (86 atoms): 198 s on 16 vCPUs (AMD EPYC).", "r²SCAN+rVV10 single point on a slab in our DFT code, with a search for lower electronic states, 2 runs (81 to 86 atoms): 167 to 271 s each on 16 vCPUs (AMD EPYC, Intel Xeon).", "optB88-vdW single point on a slab in our DFT code, with a search for lower electronic states, 2 runs (81 to 86 atoms): 67 to 115 s each on 16 vCPUs (AMD EPYC, Intel Xeon).", "RPBE single point on a slab in our DFT code, with a search for lower electronic states, 2 runs (81 to 86 atoms): 61 s each on 16 vCPUs (AMD EPYC, Intel Xeon).", "rev-vdW-DF2 force constants of an adsorbate by finite differences in our DFT code (86 atoms): 741 s on 16 vCPUs (Intel Xeon).", "rev-vdW-DF2 relaxation with a molecule's height held in our DFT code, with the learned potential PET-MAD choosing the steps (86 atoms): 134 s on 16 vCPUs (AMD EPYC)."]}